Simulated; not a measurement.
{"formula": "Y2CoZn2", "space_group": "C2/m", "property": "relaxed structure and formation energy", "method": {"name": "r²SCAN", "program": "dft", "known_error": "On magnetic metals in our tests, it missed measured formation enthalpies by 0.08 eV per atom and volumes by 2% on average. Its competing phases and elements may have used any of our builds. Put on one zero, their energies agreed within 0.13 meV per atom in nine of ten, but about one magnetic run in fifty ended in another state."}, "notes": ["A learned potential took the relaxation's first steps, and DFT finished it. No distortion of lower symmetry was looked for, except any that an order of spins or orbitals brings, so the crystal may be unstable against one.", "The hull is built from a list of measured and predicted phases of these elements, in the same method. Most of those were relaxed by a learned potential and then loosely by DFT, which in a few left the potential's cell as it was.", "In our tests the cohesive energies of 22 transition metals missed by 0.4 eV per atom on average, and a compound carries its elements' errors in proportion.", "The states at the Fermi level are averaged over about 0.1 eV.", "A label such as Y1 counts that element's sites, in the structure's order.", "The formation energy is relative to hcp Y (ferromagnetic in r²SCAN, unlike the real metal; the moments lower that metal by about 40 meV per Y atom), ferromagnetic fcc Co (lower in r²SCAN than its usual form) and hcp Zn.", "Our list of phases has no other structure of this formula, so none was compared.", "r²SCAN puts the magnetic metals Cr, Fe and Co too low in energy beside many of their compounds, so one that has been made can seem unstable, most of all where that element is among its competing phases. In our tests, the formation energies of CoSb, Co₂P, Zr₂Co, HfCo₂, FeGe, FeSi and Cr₃Si lay about 0.1 to 0.2 eV per atom above measured ones, but those of Pt's alloys with Cr or Fe (CrPt₃, FePt, FePt₃ and Fe₃Pt) lay about as far below.", "r²SCAN can give a metal moments that are too large, or that the real one lacks, and can choose the wrong order."], "caution": "Some of these results are doubtful; see the notes after them.", "values": {"formation_energy_eV_per_atom": -0.259, "energy_above_hull_meV_per_atom": 74, "cohesive_energy_eV_per_atom": 3.44, "band_gap_eV": 0.0, "states_at_fermi_level_per_eV_per_atom": 0.63, "unenhanced_sommerfeld_coefficient_mJ_per_K2_per_mol_of_atoms": 1.48, "density_g_per_cm3": 6.01, "volume_Å3_per_atom": 20.29, "magnetic_order": "antiferromagnetic", "kind_of_order_is_decided_in_this_method": false, "net_moment_μB_per_formula_unit": 0.0, "dimensions_of_bonding": 3, "is_polar": false, "nearest_neighbours_Å": {"Co–Zn": 2.44, "Zn–Zn": 2.63, "Y–Co": 2.81}, "neighbours": {"Y1": "3 Co (2 at 2.87 and 1 at 3.15 Å), 7 Zn at 3.05 to 3.23 Å and 6 Y at 3.64 to 3.71 Å", "Y2": "2 Co at 2.81 Å, 6 Zn at 2.96 to 3.38 Å and 5 Y (1 at 3.66, 2 at 3.69 and 2 at 3.71 Å)", "Co": "4 Zn (2 at 2.44, 1 at 2.62 and 1 at 2.65 Å) and 5 Y (2 at 2.81, 2 at 2.87 and 1 at 3.15 Å)", "Zn1": "3 Co (2 at 2.44 and 1 at 2.62 Å), 2 Zn at 2.79 Å and 5 Y (2 at 3.10, 1 at 3.21 and 2 at 3.23 Å)", "Zn2": "1 Zn at 2.63 Å, 1 Co at 2.65 Å and 7 Y at 2.96 to 3.13 Å"}, "shortest_distances_of_other_pairs_Å": {"Co–Co": 3.69}, "lowest_mixture_of_other_formulas": [{"formula": "YZn", "space_group": "Pm-3m", "share_of_atoms": 0.5, "formation_energy_eV_per_atom": -0.385, "structure_is_from": "the Materials Project"}, {"formula": "Y3Co8", "space_group": "Im-3m", "share_of_atoms": 0.275, "formation_energy_eV_per_atom": -0.14, "structure_is_by_analogy": true}, {"formula": "YZn2", "space_group": "Imma", "share_of_atoms": 0.225, "formation_energy_eV_per_atom": -0.453, "structure_is_by_analogy": true}], "energy_above_that_mixture_meV_per_atom": 74}, "structure": {"cell": {"a": 10.661, "b": 3.694, "c": 11.043, "beta": 111.02}, "sites": [["Y", "4i", -0.0046, 0, 0.3338], ["Y", "4i", 0.1942, 0, 0.1237], ["Co", "4i", 0.3064, 0, 0.6841], ["Zn", "4i", 0.3177, 0, 0.4513], ["Zn", "4i", 0.4719, 0, 0.1068]], "relaxed_in": "r²SCAN", "before_relaxation": {"source": "a calculated one from the Alexandria database", "space_group": "C2/m", "cell": {"a": 10.787, "b": 3.818, "c": 11.296, "beta": 116.58}, "sites": [["Y", "4i", 0.0596, 0, 0.3538], ["Y", "4i", 0.2075, 0, 0.1219], ["Co", "4i", 0.2777, 0, 0.6904], ["Zn", "4i", 0.3686, 0, 0.4177], ["Zn", "4i", 0.4875, 0, 0.1143]]}}, "notes_on_the_results": {"notes": ["The crystal's relaxation moved far from the starting structure.", "The magnetic order is undecided, since the lowest states are too close to rank with confidence."]}, "run_times": {"relaxation_and_ground_state": ["The learned potential PET-OMat, first guess at the structure, which DFT may not use (10 atoms): 10 s on 4 vCPUs (AMD EPYC).", "r²SCAN single point, 2 runs (10 atoms): 15 s (180 k-points, light settings) and 18 s (48 k-points, spin-polarised) on 4 vCPUs (AMD EPYC).", "r²SCAN single point, 22 runs (spin-polarised): from 11 s (10 atoms, 180 k-points, light settings) to 87 s (40 atoms, 72 k-points, light settings) on 16 vCPUs (AMD EPYC), summing to 9.8 min.", "r²SCAN relaxation, 5 runs (spin-polarised): from 33 s (20 atoms, 90 k-points, 6 steps) to 2.2 min (20 atoms, 320 k-points, 5 steps) on 16 vCPUs (AMD EPYC), summing to 5.9 min.", "r²SCAN single point with band energies (20 atoms, 320 k-points, bands at 177 k-points, spin-polarised): 2.1 min on 16 vCPUs (AMD EPYC).", "Together these used 4.8 vCPU-hours."]}}